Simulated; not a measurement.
{"formula": "Ca3GeBr8", "space_group": "R-3m", "property": "spin–orbit splittings at the band edges", "method": {"name": "r²SCAN with spin–orbit coupling", "program": "dft", "known_error": "In our tests on 11 semiconductors with no atom heavier than tellurium, r²SCAN's split-off energies were typically 5% under the measured ones (in Carrier and Wei, arXiv:cond-mat/0403409), while its gaps are usually too narrow, and its spin splittings have had only one test against measurement (Sakano et al., arXiv:1205.3005)."}, "notes": ["The bands, and so the gap, were made self-consistent with spin–orbit coupling, with no atom moved.", "The crystal has an inversion, which with time reversal keeps every level twofold, so no band's spins are split.", "Coordinates of k are in the reciprocal axes of the conventional cell.", "The remaining notes are on the crystal's structure and ground state.", "The gap of a halide in r²SCAN+rVV10 is typically 25 to 35% too narrow, by our tests."], "structure": {"cell": {"a": 8.355, "c": 18.749}, "sites": [["Ca", "9d", 0.5, 0, 0.5], ["Ge", "3b", 0, 0, 0.5], ["Br", "6c", 0, 0, 0.2502], ["Br", "18h", 0.163, 0.837, 0.5831]], "relaxed_in": "r²SCAN+rVV10", "starting_structure": "a calculated one from the Alexandria database"}, "values": {"r²SCAN_gap_without_the_coupling_eV": 3.52, "r²SCAN_gap_with_the_coupling_eV": 3.49, "valence_top_at": "zone-boundary point k = (0, 0.5, 1)", "conduction_bottom_at": "zone-boundary point k = (0, 0, 1.5)", "valence_spin_splitting_meV": 0, "valence_spin_splitting_coefficient_α_eV_Å": 0, "conduction_spin_splitting_meV": 0, "conduction_spin_splitting_coefficient_α_eV_Å": 0}, "ground_state": {"method": "r²SCAN+rVV10", "program": "dft", "energy_above_hull_meV_per_atom": 5, "magnetic_order": "none"}, "notes_on_the_results": {"notes": ["Without the coupling, neither edge is a threefold level that lies clear of the other bands, so no split-off energy is given.", "The remaining notes are on the crystal's structure and ground state.", "The crystal's relaxation began in space group C2/m with 12 atoms in the primitive cell, and ended within 0.03 Å of the higher symmetry of space group R-3m."]}, "run_times": {"this_property": ["r²SCAN single point, 2 runs (12 atoms): 6 s (24 k-points) and 13 s (105 k-points) on 4 vCPUs (AMD EPYC).", "r²SCAN single point with band energies, 2 runs (12 atoms, 24 k-points): 6 s (bands at 79 k-points) and 7 s (bands at 77 k-points) on 16 vCPUs (AMD EPYC).", "r²SCAN single point with band energies, 2 runs (12 atoms, 24 k-points): 11 s (bands at 17 k-points) and 18 s (bands at 34 k-points) on 4 vCPUs.", "r²SCAN+SOC single point with band energies (12 atoms, 24 k-points, with a search for the band edges over many further k-points): 13 s on 16 vCPUs (AMD EPYC).", "Together these used 10 vCPU-minutes."]}}